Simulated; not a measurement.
{"material": "amorphous Si₅₁La₃₄B₁₅ oxide", "family": "silicate glasses and oxynitrides", "design": {"base": "Si", "second": "B", "second_percent": 15, "third": "La", "third_percent": 34, "fourth": null, "fourth_percent": 0, "nitrogen": 0}, "nominal_atomic_percent": {"B": 5.44, "La": 12.34, "O": 63.7, "Si": 18.51}, "method": "One cell of this glass, which learned potentials quenched from the melt and DFT then relaxed. One cell's values scatter about the glass's. Springs kept the hot anions from pairing. So fast a quench leaves more disorder than a real glass has, and the composition may really crystallise or unmix. VASP then calculated the cells in r²SCAN+rVV10 at one k-point, without spin. A cell counts as relaxed if no force is over 0.15 eV/Å. A learned potential proposes how the ions follow a strain or a field, and directions in which it slides are pinned. That can leave one cell's modulus a fifth too high. The moduli are Voigt's averages, an upper bound. Neighbours are counted within 1.32 times the cation's usual distance to its three nearest anions, and their means are over the cations. The mean bond length averages each kind of bond's median. The formation energy is from the elements' crystals and molecules, whose runs had their own cutoff and k-meshes, with no correction. The electrons' responses are plain r²SCAN's. The spectrum is of independent electrons on a finer mesh, with the empty bands raised by HSE06's shift. Tauc's line is fitted where α is 30,000 to 200,000 per cm, and no gap is given where it ends well below the cells' lowest transitions. The index is at 633 nm, from ε∞ in a finite field, with that spectrum's dispersion.", "check_against_measurements": {"summary": "Against measurements on dense films and bulk glasses of oxides and oxynitrides, this method's mean error, and its root-mean-square error in a change, were: density 1% low and 5% (45 cases); Young's modulus 18% low and 21% (29 cases); index 1% high and 3% (34 cases); dielectric constant κ 3% low and 37% (76 cases); Tauc gap 13% low and 23% (31 cases, and 1 with no value). Over amorphous materials of all sorts, they were 1% high and 2% for 50 bond lengths, and 1% high and 13% for 53 coordination numbers. No formation energy or thermal conductivity was compared.", "properties": {"density": {"bar": "met", "least_change_taken_as_resolved": "12%"}, "Young's modulus": {"bar": "missed, with an error in a change of 21% (23% among films), against a bar of 11% and 64% for predicting no change", "least_change_taken_as_resolved": "26%"}, "refractive index": {"bar": "missed, with an error in a change of 4.1% among films, against a bar of 3.5% and 19% for predicting no change", "least_change_taken_as_resolved": "7%"}, "dielectric constant κ": {"bar": "missed, with an error in a change of 37% (45% among films), against a bar of 15% and 90% for predicting no change", "least_change_taken_as_resolved": "45%"}, "Tauc gap": {"bar": "missed, with an error in a change of 23%, against a bar of 9% and 39% for predicting no change", "least_change_taken_as_resolved": "26%"}, "mean bond length": {"bar": "missed, with an error in a change of 2.7% among films, against a bar of 2% and 22% for predicting no change", "least_change_taken_as_resolved": "4%"}, "mean coordination number": {"bar": "missed, with an error in a change of 13% (15% among films), against a bar of 10% and 69% for predicting no change", "least_change_taken_as_resolved": "17%"}}}, "known_limit": "In the comparison with measurements, five of nine films with much La or Zr had a calculated κ of 1.6 to 1.8 times the measured one, though two of LaLuO₃ had a third too little. So a rise in κ that comes from adding either may not be real.", "atoms_in_the_cell": {"B": 5, "La": 13, "O": 65, "Si": 19}, "density_g_per_cm3": 4.099, "youngs_modulus_gpa": 79.996, "mean_coordination": 5.189, "mean_bond_length_angstrom": 2.086, "formation_energy_ev_per_atom": -3.219, "static_dielectric_constant": 10.285, "refractive_index": 1.739, "tauc_gap_ev": 6.635, "bulk_modulus_gpa": 68.453, "shear_modulus_gpa": 30.644, "electronic_dielectric_constant": 2.977, "hse06_gap_between_levels_at_gamma_ev": 5.758, "failures": [], "structure_from_the_learned_potential": {"cubic_cell_side_angstrom": 11.247, "positions_angstrom": {"B": [[4.863, 3.602, 9.426], [5.952, 1.652, 1.953], [7.258, 4.27, 10.479], [0.481, 3.943, 1.822], [9.962, 11.051, 10.346]], "La": [[1.396, 8.718, 5.178], [8.021, 1.585, 8.841], [9.357, 8.603, 8.72], [1.653, 0.466, 9.41], [2.428, 6.426, 1.065], [7.538, 10.838, 3.475], [10.5, 2.109, 4.188], [5.344, 6.788, 9.751], [3.06, 3.09, 6.695], [6.094, 9.39, 6.902], [8.471, 3.762, 1.792], [7.612, 5.628, 7.189], [2.844, 1.781, 2.338]], "O": [[3.058, 6.28, 9.611], [5.844, 4.235, 2.652], [3.036, 5.782, 6.859], [0.974, 3.034, 2.762], [5.259, 9.359, 11.047], [2.73, 9.421, 10.058], [1.807, 10.815, 3.449], [4.536, 4.06, 8.217], [6.097, 9.419, 2.315], [4.409, 5.491, 4.654], [9.641, 8.384, 0.317], [10.238, 3.533, 8.167], [6.551, 6.658, 3.563], [10.108, 1.202, 2.016], [8.894, 5.915, 1.269], [2.273, 10.252, 7.635], [5.677, 11.055, 5.2], [11.008, 10.076, 10.278], [4.496, 4.206, 10.594], [5.293, 1.123, 3.098], [1.32, 1.278, 0.558], [7.231, 1.438, 1.754], [8.789, 6.652, 4.933], [5.612, 2.374, 9.535], [8.005, 2.194, 4.307], [4.049, 0.359, 10.391], [3.538, 4.296, 1.625], [0.715, 5.225, 1.785], [7.749, 3.041, 6.906], [8.751, 10.739, 9.95], [10.726, 9.578, 6.848], [6.97, 5.017, 9.379], [1.273, 2.366, 8.359], [4.739, 7.219, 0.969], [10.871, 3.34, 0.822], [7.404, 8.857, 4.916], [0.483, 9.734, 1.446], [4.353, 8.529, 8.317], [10.339, 1.005, 7.392], [8.576, 8.149, 2.698], [0.172, 6.842, 4.628], [8.183, 3.29, 10.553], [2.196, 8.265, 2.761], [3.374, 1.538, 4.791], [3.126, 10.325, 1.22], [6.88, 4.537, 4.999], [6.561, 4.551, 0.442], [5.595, 2.406, 5.514], [10.348, 1.124, 10.573], [1.758, 7.794, 7.958], [9.687, 11.212, 4.952], [9.68, 6.207, 8.521], [9.92, 4.51, 3.804], [7.317, 7.839, 8.322], [3.671, 1.33, 8.081], [6.067, 0.077, 8.542], [3.55, 7.987, 5.51], [5.077, 2.313, 1.11], [10.25, 5.161, 6.285], [7.175, 7.793, 0.452], [0.58, 2.772, 6.003], [8.356, 10.577, 7.251], [5.594, 6.695, 6.651], [0.955, 5.267, 8.205], [0.854, 7.653, 11.002]], "Si": [[9.77, 10.832, 6.511], [8.606, 7.456, 1.192], [1.914, 9.755, 2.255], [5.843, 5.236, 3.907], [5.016, 3.997, 1.004], [4.168, 6.57, 5.907], [2.24, 6.251, 8.252], [11.21, 8.843, 0.216], [4.926, 1.131, 4.732], [10.633, 5.116, 7.863], [4.875, 0.984, 9.062], [11.206, 2.423, 7.441], [5.8, 8.441, 1.11], [3.85, 10.111, 11.034], [2.818, 8.98, 8.419], [7.805, 7.591, 4.037], [7.141, 2.949, 5.424], [11.013, 1.684, 0.783], [10.223, 5.789, 4.756]]}}, "structure_relaxed_by_dft": {"cubic_cell_side_angstrom": 11.163, "positions_angstrom": {"B": [[4.816, 3.518, 9.347], [5.922, 1.589, 1.87], [7.224, 4.259, 10.373], [0.46, 4.095, 1.497], [9.913, 10.918, 10.287]], "La": [[1.245, 8.542, 5.449], [7.943, 1.499, 8.793], [9.203, 8.467, 8.794], [1.593, 0.43, 9.21], [2.399, 6.582, 2.054], [7.528, 10.74, 3.47], [10.697, 1.861, 3.957], [5.277, 6.691, 9.798], [3.069, 2.986, 6.592], [6.022, 9.292, 6.838], [8.424, 3.639, 1.802], [7.593, 5.551, 7.114], [2.86, 1.992, 2.108]], "O": [[3.131, 6.176, 9.471], [5.913, 4.185, 2.606], [3.002, 5.648, 6.73], [0.969, 3.2, 2.442], [5.015, 9.227, 11.142], [2.636, 9.39, 9.916], [1.381, 0.351, 3.156], [4.466, 3.941, 8.132], [6.015, 9.335, 2.439], [4.401, 5.416, 4.509], [9.679, 8.119, 0.259], [10.132, 3.449, 8.065], [6.597, 6.617, 3.567], [9.963, 1.461, 1.747], [8.768, 5.85, 1.41], [2.212, 10.024, 7.423], [5.608, 10.93, 5.125], [10.979, 9.954, 10.278], [4.48, 4.152, 10.508], [5.208, 1.076, 2.979], [1.312, 1.387, 0.329], [7.19, 1.298, 1.686], [8.932, 6.572, 4.772], [5.56, 2.288, 9.458], [8.019, 2.047, 4.274], [3.959, 0.352, 10.407], [3.588, 4.379, 1.667], [0.659, 5.388, 1.491], [7.674, 2.942, 6.87], [8.68, 10.566, 10.005], [10.536, 9.389, 6.936], [6.914, 4.951, 9.244], [1.293, 2.35, 8.191], [4.689, 7.088, 1.23], [10.808, 3.49, 0.477], [7.484, 8.749, 4.97], [0.067, 9.887, 1.64], [4.317, 8.405, 8.258], [10.35, 0.912, 7.321], [8.571, 8.19, 2.664], [0.442, 6.516, 4.42], [8.102, 3.244, 10.483], [1.887, 8.835, 3.224], [3.323, 1.507, 4.693], [2.805, 10.337, 1.247], [6.922, 4.454, 4.938], [6.539, 4.646, 0.397], [5.569, 2.362, 5.37], [10.276, 1.113, 10.295], [1.722, 7.63, 7.914], [9.748, 10.97, 4.902], [9.627, 6.11, 8.521], [9.931, 4.293, 3.764], [7.223, 7.724, 8.274], [3.641, 1.179, 8.01], [6.002, 11.1, 8.591], [3.48, 7.843, 5.392], [5.13, 2.363, 1.042], [10.263, 5.178, 6.252], [7.101, 7.795, 0.502], [0.538, 2.759, 5.854], [8.234, 10.591, 7.191], [5.57, 6.58, 6.533], [0.982, 5.116, 8.19], [1.243, 7.891, 0.416]], "Si": [[9.684, 10.701, 6.489], [8.541, 7.386, 1.211], [1.533, 10.133, 2.357], [5.899, 5.182, 3.861], [5.043, 4.048, 0.986], [4.142, 6.456, 5.807], [2.268, 6.087, 8.166], [11.159, 8.83, 0.41], [4.867, 1.084, 4.606], [10.579, 5.028, 7.835], [4.813, 0.882, 9.057], [11.119, 2.382, 7.299], [5.698, 8.354, 1.248], [3.636, 10.033, 11.049], [2.786, 8.844, 8.341], [7.877, 7.534, 4.014], [7.143, 2.845, 5.357], [10.933, 1.844, 0.517], [10.296, 5.595, 4.649]]}}, "run_times": ["melt and quench on the learned potential PET-MAD-S 1.6 (with VASP's single points, to correct its pressure), 6 runs (99 to 102 atoms): 5,906 to 7,554 s each on 4 vCPUs (AMD EPYC).", "r²SCAN+rVV10 relaxation in VASP, 6 runs (99 to 102 atoms): 336 to 1,989 s each on 16 vCPUs (AMD EPYC, Intel Xeon).", "r²SCAN response to a field in VASP, 4 runs (99 to 102 atoms): 989 to 2,561 s each on 16 vCPUs (AMD EPYC, Intel Xeon).", "r²SCAN response to a field in VASP (again, by damped steps, as the Born charges had missed their sum rule), 2 runs (99 to 102 atoms): 1,177 to 2,355 s each on 16 vCPUs (AMD EPYC, Intel Xeon).", "r²SCAN+rVV10 force constants in VASP, 4 runs (99 to 102 atoms): 582 to 1,969 s each on 16 vCPUs (AMD EPYC, Intel Xeon).", "r²SCAN+rVV10 elastic constants in VASP, 6 runs (99 to 102 atoms): 885 to 4,131 s each on 16 vCPUs (AMD EPYC, Intel Xeon).", "HSE06 levels in VASP, 4 runs (99 to 102 atoms): 224 to 403 s each on 16 vCPUs (AMD EPYC).", "r²SCAN optical spectrum in VASP, 4 runs (99 to 102 atoms): 630 to 1,383 s each on 16 vCPUs (AMD EPYC, Intel Xeon)."]}